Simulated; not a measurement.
{"formula": "CsGa3", "space_group": "I-4m2", "property": "spin–orbit splittings at the band edges", "method": {"name": "r²SCAN with spin–orbit coupling", "program": "dft", "known_error": "In our tests on 11 semiconductors with no atom heavier than tellurium, r²SCAN's split-off energies were typically 5% under the measured ones (in Carrier and Wei, arXiv:cond-mat/0403409), while its gaps are usually too narrow, and its spin splittings have had only one test against measurement (Sakano et al., arXiv:1205.3005)."}, "notes": ["The bands, and so the gap, were made self-consistent with spin–orbit coupling, with no atom moved.", "Coordinates of k are in the reciprocal axes of the conventional cell."], "caution": "The crystal's structure or ground state is in some doubt; see the notes after the results.", "structure": {"cell": {"a": 6.396, "c": 15.265}, "sites": [["Cs", "2a", 0, 0, 0], ["Cs", "4f", 0, 0.5, 0.1274], ["Ga", "2b", 0, 0, 0.5], ["Ga", "8i", 0.2091, 0, 0.2253], ["Ga", "8i", 0.3077, 0, 0.389]], "relaxed_in": "r²SCAN", "starting_structure": "a calculated one from the Materials Project"}, "values": {"r²SCAN_gap_without_the_coupling_eV": 0.32, "r²SCAN_gap_with_the_coupling_eV": 0.3, "valence_top_at": "near k = (0.39, 0, 0.99)", "conduction_bottom_at": "near k = (0.4, 0.4, 1)", "valence_spin_splitting_meV": 30, "conduction_spin_splitting_meV": 4}, "ground_state": {"method": "r²SCAN", "program": "dft", "energy_above_hull_meV_per_atom": 0, "magnetic_order": "none"}, "notes_on_the_results": {"notes": ["Without the coupling, neither edge is a threefold level that lies clear of the other bands, so no split-off energy is given.", "Spins at the valence edge: the band's two branches lie 30 meV apart. The edge is a valley away from the k-points at which time reversal makes them meet, so it has no linear coefficient. Of such points the band comes nearest to the edge at the zone-boundary point k = (0.5, 0, 0.5), 353 meV lower, near which its branches part by 2αk, with α of 0.15 eV Å roughly along [3 0 −1] and next to nothing across it.", "Spins at the conduction edge: the band's two branches lie 4.4 meV apart. The edge lies 0.145 Å⁻¹ from the zone-boundary point k = (0.5, 0.5, 0), where time reversal makes them meet, and 118 meV lower than the band there. That is more than the splitting, so the edge has been moved by something else, and no linear coefficient describes it. Close to that point the band's branches part by 2αk, with α of 0.12 eV Å along [0 0 1] and next to nothing across it, which doesn't count as the edge's.", "The remaining notes are on the crystal's structure and ground state.", "In r²SCAN, a gap as narrow as this crystal's is often half the real one, or less."]}, "run_times": {"this_property": ["r²SCAN+SOC single point with band energies (12 atoms, 75 k-points, with a search for the band edges over many further k-points): 50 s on 16 vCPUs (AMD EPYC)."]}}